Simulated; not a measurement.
{"formula": "LiYF4", "space_group": "I4_1/a", "property": "relaxed structure and ground state", "method": {"name": "r²SCAN", "program": "dft", "in_general": "The crystal is relaxed with density functional theory in a plane-wave PAW code, using r²SCAN, a meta-GGA functional, with spin. DFT starts from a learned potential's guess (PET-MAD or PET-OMat) where that lies near the starting structure, and from the starting structure too where the guess goes far. A few collinear magnetic orders are tried wherever a moment survives, and the relaxation keeps the starting symmetry unless such an order lowers it. All this is at 0 K, for perfectly ordered crystals, without zero-point energy, spin–orbit coupling, a Hubbard U or long-range dispersion forces."}, "values": {"volume_Å3_per_atom": 11.89, "density_g_per_cm3": 4.0, "formation_energy_eV_per_atom": -4.058, "cohesive_energy_eV_per_atom": 5.59, "band_gap_eV": 8.92, "least_direct_gap_eV": 8.96, "magnetic_order": "none"}, "structure": {"origin_choice": 2, "cell": {"a": 5.158, "c": 10.728}, "sites": [["Li", "4a", 0, 0.25, 0.125], ["Y", "4b", 0, 0.25, 0.625], ["F", "16f", 0.1636, 0.0306, 0.7941]], "relaxed_in": "r²SCAN", "starting_structure": "a measured one from the Crystallography Open Database", "before_relaxation": {"space_group": "I4_1/a", "origin_choice": 2, "cell": {"a": 5.164, "c": 10.741}, "sites": [["Li", "4a", 0, 0.25, 0.125], ["Y", "4b", 0, 0.25, 0.625], ["F", "16f", 0.1645, 0.0317, 0.7937]]}}, "measured": ["Measured at an unlisted temperature: a = 5.164 Å and c = 10.741 Å (Garcia and Ryan, Acta Crystallographica C, 1993; COD 2001129). The relaxed volume is 0.3% smaller. In the measured cell, the relaxed fractional coordinates put every atom within 0.01 Å of its measured place."], "notes_on_the_results": {"notes": ["Relaxed LiYF₄: space group I4_1/a, 12 atoms in the primitive cell, 11.89 Å³ per atom, 4.00 g/cm³", "Neighbours: Li has 4 F at 1.89 Å [LiF₄ tetrahedron, angles 102 to 125°]. Y has 8 F (4 at 2.25 and 4 at 2.30 Å) [YF₈ triangular dodecahedron]. F has 1 Li at 1.89 Å and 2 Y at 2.25 and 2.30 Å. The shortest Li–Y distance is 3.65 Å, Li–Li 3.72 Å and Y–Y 3.72 Å.", "Formation energy: −4.058 eV per atom, from bcc Li (space group Im-3m), hcp Y (space group P6_3/mmc, ferromagnetic in r²SCAN, unlike the real metal; the moments lower it by about 40 meV per atom) and F₂ molecules.", "Magnetism: no moments survive from a start with parallel spins.", "Band gap (r²SCAN): 8.92 eV, indirect, from the zone-boundary point k = (0, 0, 1) to Γ. The least direct gap is 8.96 eV, at Γ. Here k is in the reciprocal axes of the conventional cell."]}, "run_times": {"this_calculation": ["r²SCAN single point, 2 runs (12 atoms): 5 s (245 k-points) and 12 s (75 k-points, spin-polarised) on 4 vCPUs (AMD EPYC).", "r²SCAN relaxation (12 atoms, 75 k-points, 4 steps): 10 s on 4 vCPUs (AMD EPYC).", "r²SCAN single point with band energies, 2 runs (12 atoms, 75 k-points): 3 s (bands at 6 k-points) and 7 s (bands at 81 k-points) on 4 vCPUs (AMD EPYC).", "Together these used 2.5 vCPU-minutes."]}}